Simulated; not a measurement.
{"formula": "VCr3", "space_group": "P4/mmm", "property": "magnetic ordering temperature, exchange couplings and magnons", "method": {"name": "r²SCAN linear response, with a classical Monte Carlo", "program": "The DFT code and UppASD 6.0.2"}, "notes": ["The spins are turned slightly, with all the electrons free to relax, and the energy is mapped on E = −Σ J e·e over pairs of unit vectors, so a positive J favours parallel spins.", "The Curie–Weiss temperature is much rougher than an ordering temperature, and can have the wrong sign where couplings compete.", "A coupling's neighbours are the number of such pairs that an atom of its first site has, on average.", "An element's sites are numbered as they come in the structure.", "The remaining notes are on the crystal's structure and ground state.", "r²SCAN can give a metal moments that are too large, or that the real one lacks, and can choose the wrong order."], "caution": "Some of these results are doubtful; see the notes after them.", "structure": {"cell": {"a": 4.182, "c": 2.936}, "sites": [["V", "1a", 0, 0, 0], ["Cr", "1c", 0.5, 0.5, 0], ["Cr", "2e", 0, 0.5, 0.5]], "relaxed_in": "r²SCAN", "starting_structure": "a calculated one from the Alexandria database"}, "values": {"curie_temperature_K": 2580, "mean_field_temperature_K": 3630, "curie_weiss_temperature_K": -6220, "model_keeps_the_order": true, "magnon_bandwidth_meV": 858, "spin_wave_stiffness_meV_Å2": 11600, "exchange_stiffness_pJ_per_m": 48, "mean_spins_with_what_they_induce_μB": {"V": 1.6, "Cr1": 2.49, "Cr2": 2.31}, "chief_couplings": [{"pair": "V–Cr2", "distance_Å": 2.56, "neighbours": 8, "spins": "opposed", "J_meV": -116.4}, {"pair": "Cr1–Cr2", "distance_Å": 2.56, "neighbours": 8, "spins": "opposed", "J_meV": -167.2}, {"pair": "Cr1–Cr2", "distance_Å": 4.9, "neighbours": 16, "spins": "opposed", "J_meV": -6.7}, {"pair": "V–V", "distance_Å": 2.94, "neighbours": 2, "spins": "parallel", "J_meV": -43.3}, {"pair": "Cr1–Cr1", "distance_Å": 2.94, "neighbours": 2, "spins": "parallel", "J_meV": -25.2}, {"pair": "Cr1–Cr1", "distance_Å": 4.18, "neighbours": 4, "spins": "parallel", "J_meV": -10.8}, {"pair": "Cr2–Cr2", "distance_Å": 2.94, "neighbours": 2, "spins": "parallel", "J_meV": -10.7}, {"pair": "Cr2–Cr2", "distance_Å": 2.96, "neighbours": 4, "spins": "parallel", "J_meV": -22.6}, {"pair": "Cr2–Cr2", "distance_Å": 4.17, "neighbours": 12, "spins": "parallel", "J_meV": -13.8}, {"pair": "V–Cr1", "distance_Å": 2.96, "neighbours": 4, "spins": "parallel", "J_meV": -38.3}]}, "ground_state": {"method": "r²SCAN", "program": "dft", "energy_above_hull_meV_per_atom": null, "magnetic_order": "ferrimagnetic"}, "notes_on_the_results": {"notes": ["Its ordering temperature is far above any that has been measured, so it is probably much too high.", "In this calculation it is a metal.", "All of one atom's couplings add up to: V +599, Cr1 +1080, Cr2 +967 meV. In such a sum each counts as positive where it favours this order. The model fades them out between 12 and 24 Å, and each sum is of the faded ones, though the chief couplings are given whole. In the model, parallel spins lie 1250 meV per spin above this order, with the structure held.", "In the model this order is stable against every small turn, so no spiral, canting or other order lies lower.", "Couplings that oppose this order cancel 32% of those that favour it. The Monte Carlo's figure is sensitive to errors in that share. In a ferrimagnet the Curie–Weiss temperature describes only the susceptibility far above the transition, and says little about the transition itself.", "The magnons are from linear spin-wave theory without anisotropy. The higher magnons would be broadened by the electrons' spin flips.", "The response is on a k-mesh of 1,728 points, with a smearing of 0.1 eV.", "A metal's distant couplings converge slowly. In our test on 142 metals of up to 16 atoms, by the force theorem, a k-mesh 1.5 times as fine, with the couplings faded out by 36 Å, changed the mean-field temperature by a median 1%. It changed those stiffnesses and magnon speeds that we would give as values by a median 3%, and one in ten by over 14%, and it reversed the order's stability against small turns in 9 of the metals.", "The remaining notes are on the crystal's structure and ground state.", "The energy above the hull isn't given, since it didn't pass our checks."]}, "run_times": {"this_property": ["r²SCAN single point (4 atoms, 300 k-points, spin-polarised, light settings): 5 s on 4 vCPUs (Intel Xeon).", "r²SCAN single point with exchange couplings (4 atoms, 1,728 k-points, spin-polarised): 6.0 min on 4 vCPUs (Intel Xeon).", "UppASD, classical Heisenberg Monte Carlo temperature scan with the model's ground state and spin waves (4 spins and 9,080 couplings per cell, supercells of some thousands of spins): 16 min on 4 vCPUs (AMD EPYC).", "Together these used 90 vCPU-minutes."]}}